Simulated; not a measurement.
{"formula": "Sr2PdAg3Sn4", "space_group": "P-4m2", "property": "electric field gradients and quadrupole couplings", "method": {"name": "r²SCAN", "program": "our DFT code", "known_error": "In our tests on 74 crystals, 83 quadrupole couplings of various elements lay typically 10% from the measured ones, and within 25% four times in five, though small ones can be far off."}, "notes": ["The gradients are for atoms at rest. Vzz is the tensor's principal value of largest size. A coupling is the size of eQVzz/h, for the isotope's tabulated quadrupole moment Q (Stone, IAEA, INDC(NDS)-0833, 2021). A site's number counts its element's sites in the structure's order.", "Spin–orbit coupling is left out, which can move the gradients at and beside Sn. In our tests it moved some heavy elements' by next to nothing, and Bi's in Bi₂Se₃ by over half.", "The gradient at Pd is what is left of large parts that cancel. In our repeats of gradients over 0.3 × 10²¹ V/m² that passed our other checks, our DFT code's and VASP's sizes differed by over a quarter at 3 of 36 sites of Pd and 12 of 55 of Pt."], "caution": "Some of these results are doubtful; see the notes after them.", "structure": {"cell": {"a": 4.693, "c": 11.363}, "sites": [["Sr", "2g", 0, 0.5, 0.239], ["Pd", "1a", 0, 0, 0], ["Ag", "1b", 0.5, 0.5, 0], ["Ag", "2g", 0, 0.5, 0.6414], ["Sn", "1c", 0.5, 0.5, 0.5], ["Sn", "1d", 0, 0, 0.5], ["Sn", "2g", 0, 0.5, 0.8802]], "relaxed_in": "r²SCAN", "starting_structure": "a calculated one from the Alexandria database"}, "values": {"sites": {"Sr": {"Vzz_1e21_V_per_m2": 1.05, "asymmetry": 0.54, "isotope": "87Sr", "quadrupole_coupling_size_MHz": 7.76, "highest_NQR_line_MHz": 1.26}, "Pd": {"Vzz_1e21_V_per_m2": 1.4, "asymmetry": 0.0, "Vzz_axis": "along c", "isotope": "105Pd", "quadrupole_coupling_size_MHz": 22.3, "highest_NQR_line_MHz": 6.7}, "Ag1": {"Vzz_1e21_V_per_m2": 1.52, "asymmetry": 0.0}, "Ag2": {"Vzz_1e21_V_per_m2": -1.39, "asymmetry": 0.31}, "Sn1": {"Vzz_1e21_V_per_m2": -14.2, "asymmetry": 0.0}, "Sn2": {"Vzz_1e21_V_per_m2": -14.0, "asymmetry": 0.0}, "Sn3": {"Vzz_1e21_V_per_m2": 2.64, "asymmetry": 0.21}}}, "ground_state": {"method": "r²SCAN", "program": "our DFT code", "energy_above_hull_meV_per_atom": 38, "magnetic_order": "none"}, "notes_on_the_results": {"notes": ["By Löwdin's projections, Pd's d orbitals hold 9.37 electrons, and dxy + dx²−y² − (dxz + dyz)/2 − dz² is −0.01, with z along the axis of Vzz. These counts move charge from anions to cations, so they compare only between sites with like neighbours, and to about 0.03 electron. A positive imbalance makes Vzz more positive, but uneven p orbitals, which aren't counted, often outweigh it.", "At Sr, Ag1, Ag2, Sn1, Sn2 and Sn3, a coarser mesh of k-points may change the gradient by up to a quarter, or by 0.04 × 10²¹ V/m² where it is small."]}, "run_times": {"this_property": ["Our DFT code, r²SCAN single point with electric field gradients, 2 runs (10 atoms): 23 s (768 k-points) and 28 s (1,620 k-points) on 16 vCPUs.", "Our DFT code, r²SCAN single point (10 atoms, 384 k-points): 54 s on 4 vCPUs (AMD EPYC).", "Together these used 17 vCPU-minutes."]}}